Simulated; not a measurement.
{"formula": "Pt8AuB5", "space_group": "C2/m", "property": "relaxed structure and formation energy", "method": {"name": "r²SCAN", "program": "our DFT code", "known_error": "On alloys and other crystals with few anions or none in our tests, it missed measured formation enthalpies by 0.05 eV per atom and volumes by 1.5% on average. Its competing phases and elements may have used any of our builds. Put on one zero, their energies agreed within 0.13 meV per atom in nine of ten, but about one magnetic run in fifty ended in another state."}, "notes": ["The values with spin–orbit coupling rest on a further run, with no atom moved. All the others leave it out. In our tests on six compounds, our DFT code and VASP differed by 0.01 eV per atom on average in the coupling's effect on the formation energy.", "The hull is built from a list of measured and predicted phases of these elements, in the same method. Most of those were relaxed by a learned potential and then loosely by DFT, which in a few left the potential's cell as it was.", "In our tests the cohesive energies of 22 transition metals missed by 0.4 eV per atom on average, and a compound carries its elements' errors in proportion.", "The states at the Fermi level are averaged over about 0.1 eV.", "A label such as Pt1 counts that element's sites, in the structure's order.", "The formation energy is relative to fcc Pt, fcc Au and α-rhombohedral B.", "Our list of phases has no other structure of this formula, so none was compared."], "structure": {"cell": {"a": 17.549, "b": 3.397, "c": 6.396, "beta": 107.29}, "sites": [["Pt", "4i", 0.0725, 0, 0.6708], ["Pt", "4i", 0.2616, 0, 0.3386], ["Pt", "4i", 0.3304, 0, 0.9954], ["Pt", "4i", 0.4114, 0, 0.6753], ["Au", "2a", 0, 0, 0], ["B", "2d", 0, 0.5, 0.5], ["B", "4i", 0.1579, 0, 0.448], ["B", "4i", 0.1988, 0, 0.8379]], "relaxed_in": "r²SCAN", "before_relaxation": {"source": "a calculated one from the Alexandria database", "space_group": "C2/m", "cell": {"a": 17.462, "b": 3.408, "c": 6.538, "beta": 107.06}, "sites": [["Pt", "4i", 0.0729, 0, 0.6702], ["Pt", "4i", 0.2613, 0, 0.3376], ["Pt", "4i", 0.3316, 0, 0.9953], ["Pt", "4i", 0.4117, 0, 0.6734], ["Au", "2a", 0, 0, 0], ["B", "2d", 0, 0.5, 0.5], ["B", "4i", 0.1583, 0, 0.4551], ["B", "4i", 0.2004, 0, 0.8424]]}}, "values": {"formation_energy_eV_per_atom": -0.157, "energy_above_hull_meV_per_atom": 88, "cohesive_energy_eV_per_atom": 5.86, "band_gap_eV": 0.0, "states_at_fermi_level_per_eV_per_atom": 0.19, "unenhanced_sommerfeld_coefficient_mJ_per_K2_per_mol_of_atoms": 0.46, "density_g_per_cm3": 16.53, "volume_Å3_per_atom": 13.0, "magnetic_order": "none", "formation_energy_with_spin_orbit_eV_per_atom": -0.127, "band_gap_with_spin_orbit_eV": 0.0, "states_at_fermi_level_with_spin_orbit_per_eV_per_atom": 0.19, "dimensions_of_bonding": 3, "is_polar": false, "nearest_neighbours_Å": {"Pt–B": 2.1, "Pt–Au": 2.76}, "neighbours": {"Pt1": "4 B (1 at 2.16, 2 at 2.21 and 1 at 2.35 Å), 1 Au at 2.76 Å and 5 Pt (1 at 2.82, 2 at 2.86 and 2 at 2.87 Å)", "Pt2": "5 B (1 at 2.14, 2 at 2.26 and 2 at 2.37 Å) and 6 Pt at 2.79 to 2.86 Å [1 more B at 3.06 Å]", "Pt3": "3 B (2 at 2.15 and 1 at 2.23 Å), 6 Pt at 2.80 to 2.86 Å and 2 Au at 3.42 Å [4 more Pt at 3.31 to 3.40 Å]", "Pt4": "3 B (2 at 2.10 and 1 at 2.17 Å), 2 Au at 2.77 Å and 4 Pt (1 at 2.82, 1 at 2.86 and 2 at 2.87 Å)", "Au": "10 Pt (2 at 2.76, 4 at 2.77 and 4 at 3.42 Å), 2 B at 3.34 Å and 2 Au at 3.40 Å [4 more B at 3.62 Å]", "B1": "6 Pt (2 at 2.17 and 4 at 2.21 Å)", "B2": "6 Pt at 2.10 to 2.37 Å and 1 B at 2.38 Å", "B3": "6 Pt at 2.15 to 2.26 Å and 1 B at 2.38 Å"}, "lowest_mixture_of_other_formulas": [{"formula": "Pt2B", "space_group": "Pnnm", "share_of_atoms": 0.857, "formation_energy_eV_per_atom": -0.285, "structure_is_by_analogy": true}, {"formula": "Au", "share_of_atoms": 0.071}, {"formula": "B", "share_of_atoms": 0.071}], "energy_above_that_mixture_meV_per_atom": 88}, "notes_on_the_results": {"notes": ["DFT reaches this structure both by itself and after a learned potential has taken the relaxation's first steps. No distortion of lower symmetry was looked for, except any that an order of spins or orbitals brings, so the crystal may be unstable against one.", "No lower state came from starting with parallel spins."]}, "run_times": {"relaxation_and_ground_state": ["The learned potential PET-MAD, first guess at the structure, which DFT may not use (14 atoms): 15 s on 4 vCPUs (AMD EPYC).", "Our DFT code, r²SCAN single point, 3 runs (14 atoms): from 19 s (225 k-points, light settings) to 22 s (60 k-points, spin-polarised) on 4 vCPUs (Intel Xeon), summing to 63 s.", "Our DFT code, r²SCAN single point, 3 runs (14 atoms): from 12 s (225 k-points, spin-polarised, light settings) to 17 s (512 k-points) on 16 vCPUs (Intel Xeon), summing to 45 s.", "Our DFT code, r²SCAN relaxation, 2 runs (14 atoms, 7 steps): 16 s (80 k-points) and 17 s (225 k-points) on 16 vCPUs (Intel Xeon).", "Our DFT code, r²SCAN single point with band energies (14 atoms, 288 k-points, bands at 348 k-points): 19 s on 16 vCPUs (Intel Xeon).", "Our DFT code, r²SCAN single point with density of states (14 atoms, 135 k-points, 1,080-point k-mesh for the density of states): 12 s on 16 vCPUs (Intel Xeon).", "Our DFT code, r²SCAN+SOC single point with density of states (14 atoms, 135 k-points, 1,080-point k-mesh for the density of states): 48 s on 16 vCPUs (Intel Xeon).", "Together these used 47 vCPU-minutes."]}}